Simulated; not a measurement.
{"formula": "FeTe2", "space_group": "Pnnm", "property": "point defect", "of": {"defect": "Sb on Te's site"}, "method": {"name": "DD-RSH-CAM supercell at one k-point, with the atoms held where r²SCAN left them after a search in PBEsol, and corrected for its size", "program": "VASP 6.6.1, with our DFT code for the band gap and the permittivities, and pydefect 0.10.1 for the correction", "known_error": "Four deep acceptors' levels were 0.4 to 1.2 eV deeper than measured."}, "notes": ["Charges from +1 to −1 were calculated, in a supercell of 48 atoms whose images lie 10.5 Å apart. There, at one mean-value k-point, away from Γ, VASP relaxed eight defect structures with PBEsol, and then, with r²SCAN, the best at each charge that the defect held. A relaxation stops, often at its first step in the second functional, once it is predicted to gain under 4 meV more in the first or 8 meV in the second, and that gain is counted. One that runs out of steps may have up to 50 meV left. The size correction (after Kumagai and Oba) uses a static permittivity of 21 to 32 by axis."], "caution": "Some of these results are doubtful; see the notes after them.", "values": {"stable_charges": null, "transition_levels": null}, "structure": {"cell": {"a": 5.246, "b": 6.246, "c": 3.88}, "sites": [["Fe", "2a", 0, 0, 0], ["Te", "4g", 0.2241, 0.363, 0]], "relaxed_in": "r²SCAN", "starting_structure": "a calculated one from the Materials Project"}, "ground_state": {"method": "r²SCAN", "program": "our DFT code", "energy_above_hull_meV_per_atom": 25, "magnetic_order": "none"}, "notes_on_the_results": {"notes": ["VASP then ran DD-RSH-CAM on two of the defect's structures and on the perfect cell, with the atoms held. Those are the states that were stable in r²SCAN or might become so, and the hybrid hasn't tested any other charge. The valence-band top is the perfect cell's highest level, moved by r²SCAN's step from its k-point to the true top, and the gap of 0.8 eV is DD-RSH-CAM's by our DFT code. These values leave out spin–orbit coupling, which narrows the ground state's gap by 0.02 eV. DD-RSH-CAM's share of exact exchange falls from 100% at short range to 5% at long range, which is the inverse of the crystal's electronic permittivity, and is half way between at 0.4 Å. Where a band edge is made of d levels whose shell isn't full, DD-RSH-CAM's gap can be far too wide: by 1 to 3 eV in the monoxides from MnO to NiO (Liu et al., 2020, J. Phys.: Condens. Matter 32, 015502). In our tests it is 0.7 eV too wide in TiO₂, whose shell is empty, and in LiCoO₂, whose cobalt has no moment, it is 6.5 eV where HSE06 gives 4.2.", "Its levels in DD-RSH-CAM aren't settled, since not every run finished soundly.", "Counting from the valence-band top, the study from r²SCAN's energies, in HSE06's gap of 1.1 eV, has (0/−1) shallow, under 0.01 eV from the valence-band top by a hydrogen-like model.", "These further numbers aren't settled. DD-RSH-CAM has only a state at a charge of −1, and so no level.", "The remaining notes are on the crystal's structure and ground state.", "In r²SCAN, a gap as narrow as this crystal's is often half the real one, or less."]}, "run_times": {"this_property": ["Our DFT code, r²SCAN DFPT permittivity and Born charges with their ground state (6 atoms, 200 k-points, further k-points of its own for the field's response): 18 s on 16 vCPUs (AMD EPYC).", "Our DFT code, RPA@r²SCAN dielectric matrix at one q-point with its ground state (6 atoms, 4 k-points, 1,141 empty bands, 150 eV screening cutoff): 9 s on 16 vCPUs (AMD EPYC).", "Our DFT code, DD-RSH-CAM single point, 2 runs (6 atoms, 175 k-points): 34 to 50 s each on 16 vCPUs.", "Our DFT code, DD-RSH-CAM's screened stand-in single point with band energies (6 atoms, 175 k-points, bands at 8 k-points): 3.0 min on 16 vCPUs (AMD EPYC).", "Our DFT code, r²SCAN single point (6 atoms, 72 k-points): 6 s on 4 vCPUs (AMD EPYC).", "Our DFT code, HSE06 single point with band energies (6 atoms, 175 k-points, bands at 8 k-points): 2.1 min on 16 vCPUs (AMD EPYC).", "Our DFT code, r²SCAN single point with band energies (6 atoms, 180 k-points, bands at 4 k-points): 8 s on 4 vCPUs (AMD EPYC).", "Our DFT code, r²SCAN DFPT Γ-point phonons, permittivity and Born charges with their ground state (6 atoms, 200 k-points, further k-points of its own for the field's response): 41 s on 16 vCPUs (AMD EPYC).", "pydefect, finite-size charge corrections, 8 runs: 2 to 3 s each on 4 vCPUs (AMD EPYC), summing to 20 s.", "Its runs, timed or not, include those on the perfect crystal, and the semilocal search for the defect's structures."]}}